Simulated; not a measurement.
{"formula": "CsSrScF6", "space_group": "Imma", "property": "relaxed structure and formation energy", "method": {"name": "r²SCAN", "program": "dft", "known_error": "On oxides and halides in our tests, it missed measured formation enthalpies by 0.07 eV per atom and volumes by 1% on average. Its competing phases and elements may have used any of our builds. Put on one zero, their energies agreed within 0.13 meV per atom in nine of ten, but about one magnetic run in fifty ended in another state."}, "notes": ["A learned potential took the relaxation's first steps, and DFT finished it. No distortion of lower symmetry was looked for, except any that an order of spins or orbitals brings, so the crystal may be unstable against one.", "The hull is built from a list of measured and predicted phases of these elements, in the same method. Most of those were relaxed by a learned potential and then loosely by DFT, which in a few left the potential's cell as it was.", "In our tests the cohesive energies of 22 transition metals missed by 0.4 eV per atom on average, and a compound carries its elements' errors in proportion.", "A label such as F1 counts that element's sites, in the structure's order.", "The formation energy is relative to bcc Cs, fcc Sr (ferromagnetic in r²SCAN, unlike the real metal; the moments lower that metal by about 8 meV per Sr atom), hcp Sc (ferromagnetic in r²SCAN, unlike the real metal; the moments lower that metal by about 40 meV per Sc atom) and F₂ molecules.", "Our list of phases has no other structure of this formula, so none was compared.", "The gap of a halide in r²SCAN is typically 25 to 35% too narrow, by our tests."], "values": {"formation_energy_eV_per_atom": -3.969, "energy_above_hull_meV_per_atom": 51, "cohesive_energy_eV_per_atom": 5.28, "band_gap_eV": 6.94, "gap_is_direct": true, "least_direct_gap_eV": 6.94, "density_g_per_cm3": 3.74, "volume_Å3_per_atom": 18.7, "magnetic_order": "none", "dimensions_of_bonding": 3, "is_polar": false, "nearest_neighbours_Å": {"Sc–F": 1.99, "Sr–F": 2.36, "Cs–F": 3.05}, "neighbours": {"Cs": "9 F (1 at 3.05, 4 at 3.20 and 4 at 3.25 Å) [2 more F at 3.90 Å]", "Sr": "8 F (2 at 2.36, 4 at 2.55 and 2 at 2.89 Å) [distorted SrF₈ hexagonal bipyramid]", "Sc": "6 F (4 at 1.99 and 2 at 2.04 Å) [ScF₆ octahedron, angles 83 to 97°]", "F1": "2 Sc at 2.04 Å (146° apart) and 2 Sr at 2.89 Å", "F2": "2 Sr at 2.36 Å (119° apart) and 1 Cs at 3.05 Å", "F3": "1 Sc at 1.99 Å, 1 Sr at 2.55 Å and 2 Cs at 3.20 and 3.25 Å"}, "shortest_distances_of_other_pairs_Å": {"Sr–Sc": 3.87, "Sc–Sc": 3.9}, "lowest_mixture_of_other_formulas": [{"formula": "Sr2ScF7", "space_group": "P2_1/c", "share_of_atoms": 0.556, "formation_energy_eV_per_atom": -4.275, "structure_is_from": "the Materials Project"}, {"formula": "Cs2ScF5", "space_group": "Pnma", "share_of_atoms": 0.444, "formation_energy_eV_per_atom": -3.702, "structure_is_by_analogy": true}], "energy_above_that_mixture_meV_per_atom": 51}, "structure": {"cell": {"a": 7.801, "b": 8.119, "c": 10.629}, "sites": [["Cs", "4e", 0, 0.25, 0.6011], ["Sr", "4a", 0, 0, 0], ["Sc", "4c", 0.25, 0.25, 0.25], ["F", "4e", 0, 0.25, 0.194], ["F", "4e", 0, 0.25, 0.8877], ["F", "16j", 0.2277, 0.0766, 0.3818]], "relaxed_in": "r²SCAN", "before_relaxation": {"source": "a calculated one from the Alexandria database", "space_group": "Imma", "cell": {"a": 7.967, "b": 8.21, "c": 10.832}, "sites": [["Cs", "4e", 0, 0.25, 0.6019], ["Sr", "4a", 0, 0, 0], ["Sc", "4c", 0.25, 0.25, 0.25], ["F", "4e", 0, 0.25, 0.2053], ["F", "4e", 0, 0.25, 0.8891], ["F", "16j", 0.2346, 0.0768, 0.3816]]}}, "notes_on_the_results": {"notes": ["Through its 8 F, Sr shares edges with 2 Sr and 4 Sc. Through its 6 F, Sc shares edges with 4 Sr, and corners with 2 Sc (Sc–F–Sc 146°). That count leaves out Cs.", "No moments survive from a start with parallel spins.", "The band gap is direct, at Γ. The valence bands are as high at the zone-boundary point k = (0, 0, 1), to within 0.01 eV. Here k is in the reciprocal axes of the conventional cell."]}, "run_times": {"relaxation_and_ground_state": ["The learned potential PET-MAD, first guess at the structure, which DFT may not use (18 atoms): 12 s on 4 vCPUs (Intel Xeon).", "r²SCAN single point, 2 runs (18 atoms): 13 s (3×3×3 k-mesh, spin-polarised) and 47 s (5×5×5 k-mesh) on 4 vCPUs (Intel Xeon).", "r²SCAN relaxation (18 atoms, 3×3×3 k-mesh, 5 steps): 17 s on 4 vCPUs (Intel Xeon).", "r²SCAN single point with band energies (18 atoms, 3×3×3 k-mesh, bands at 57 k-points): 11 s on 16 vCPUs (Intel Xeon).", "r²SCAN single point with band energies (18 atoms, 3×3×3 k-mesh, bands at 8 k-points): 11 s on 4 vCPUs (Intel Xeon).", "Together these used 9.6 vCPU-minutes."]}}